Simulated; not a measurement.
{"film": "amorphous In–Ga oxide (In:Ga = 3:1)", "defect": "one added H", "method": "Plane-wave PAW DFT in VASP 6.6.1, with the potentials In_d, Ga_d_GW, Zn, O and H, at 450 eV, in a periodic amorphous cell of about 72 metal atoms, made self-consistent at the one k-point (¼, ¼, ¼). Each run begins with a rough one in PBEsol, which in a charged cell gives a BRMIX warning, as it starts from neutral atoms. Every run is a single point at a structure that r²SCAN relaxed in our DFT code, in a cell that a learned potential had quenched. A defect's structure is a minimum from a search about one site. It needn't be the lowest there, nor its charge the stable one. The cell has one defect for about 100 O, and a uniform background cancels any charge. Its O are matched to the perfect film's by the least movement, which also names any vacant site, and a distance from the defect is from the nearest of that site and its H. r²SCAN and LAK are meta-GGAs, and HSE06 is a screened hybrid. A quadrupole coupling, as NMR sees it, is C_Q = eQV_zz/h, where V_zz is the largest principal value in size of the electric field gradient at the nucleus, with the atoms at rest and no spin. η is that tensor's asymmetry, from 0 to 1, and near 1 the sign of C_Q means little. Q is 2.85783 for ²H, −25.58 for ¹⁷O, 772 for ¹¹⁵In, 107 for ⁷¹Ga and 122 for ⁶⁷Zn, in mb (Pyykkö, Mol. Phys. 116, 1328, 2018), the last good to 8%. The cores are frozen, so their polarisation is left out. The atoms described are any H, any hydroxyl's O, the nearest metal to any H on metal and, where electrons are trapped, the nearby metal or pair of metals whose spheres gain most s electrons in r²SCAN. Beside an H, those must also match the metals that hold the electrons in our DFT code. If that leaves no O or no metal, the most changed one is added, which is that within 4 Å whose 1s level the defect moves most, up or down. In, Ga and Zn count as bonded to O within 2.65, 2.35 and 2.5 Å, and to H within 2.45, 2.2 and 2.25, and H to O within 1.3.", "film's_making": "The film is modelled by 8 cubic, periodic and stoichiometric cells of 180 atoms, with no surface and no hydrogen of their own. A learned potential cooled each from a melt, at 10 K/ps from 1,900 to 700 K, at no pressure. r²SCAN relaxed the cells to zero pressure, though a cube keeps a shear stress of about 1 GPa, and aged them: it put a vacancy (neutral, and +2) or a proton at each O, or a hydride beside each metal atom, relaxed, undid that and relaxed again, and kept any form that was over 0.04 eV lower with no O–O or metal–metal bond. A wider search can still find lower ones. A sputtered or ALD film isn't made so, and its structure may differ.", "known_errors": "Against PySCF's r²SCAN with all electrons in 11 small molecules, the gradients at In, Ga and Zn were on average 10 to 12% too small with the usual potentials, and 2 to 4% with semicore ones, which free the next s and p shells. With either they were about 4% too small at O, and 3% too large at H. In four cells of amorphous InGaZnO₄, semicore potentials raised In's by 10%, Ga's by 9% and Zn's by 4%. No value here is corrected for that. In five defects' cells with the usual potentials, a cutoff of 600 eV or four k-points moved an element's in r²SCAN by under 1% on average. No larger cell was tried, and no second code has repeated a film.", "lab_check": "Against seven measured couplings of Zn, Ga and O in crystalline oxides and hydroxides, r²SCAN's median miss was 20%, which misses our bar of 15%, LAK's 20% and HSE06's 18%. r²SCAN's were 20 to 26% too small at three Ga, 43% at the one Zn, and up to 17% too large at three O. With semicore potentials, which we tried afterwards, its median miss was 18%. We found none at In or H, or in a film.", "series": "Quadrupole couplings: added H atoms in amorphous In–Ga oxide (In:Ga = 3:1)", "cell": {"name": "cell 6, site 129", "atoms_with_no_defect": "In54 Ga18 O108", "side_Å": 13.28, "film's_density_g/cm³": 6.51}, "charge": "−1", "hydrogen_is": "H on metal", "atoms_within_4_Å_of_the_defect_or_described_below,_by_their_numbers_in_this_cell,_xyz_in_Å": "H 180: 0.00 0.00 0.00; In 52: 0.46 -1.29 1.06; In 0: 0.55 1.74 -0.86; O 130: 0.16 0.16 -2.27; O 152: -1.31 2.03 0.46; O 106: 1.89 1.60 0.74; O 81: -2.48 -0.60 -0.60; O 122: -0.64 -0.27 2.60; O 168: 2.27 -1.41 -0.41; In 46: -0.46 1.84 2.34; O 132: -0.72 -2.91 0.55; In 53: -1.90 -0.67 -2.62; In 50: 1.49 -1.58 -2.60; In 43: -3.17 1.32 -0.39; In 36: 3.52 0.14 0.39; O 135: 1.94 -1.77 2.49; In 25: -2.75 -2.55 0.03; O 107: -0.29 3.68 -1.29; O 83: 1.90 2.21 -2.64; O 137: -2.68 1.46 -2.48", "about_this_form": ["This form came from a search for H on metal, which usually isn't the lowest at this charge: in r²SCAN a hydroxyl beside a metal–metal bond is often lower."], "nuclei": [{"nucleus": "²H of atom 180", "is": "an H on metal", "neighbours_(and_how_many_O_each_metal_has)": "In at 1.73 Å (4 O), In at 2.01 Å (5 O); nearest O at 2.28 and 2.46 Å", "C_Q_MHz": {"r²SCAN": 0.083, "LAK": 0.086, "HSE06": 0.084}, "η": {"r²SCAN": 0.04, "LAK": 0.04, "HSE06": 0.05}}, {"nucleus": "¹⁷O of atom 106", "is": "the most changed O within 4 Å", "neighbours_(and_how_many_O_each_metal_has)": "In at 2.09 Å (5 O), In at 2.16 Å (6 O), In at 2.21 Å (5 O)", "from_the_defect_Å": 2.58, "in_the_perfect_film": "In at 2.09 Å (5 O), In at 2.27 Å (5 O), In at 2.32 Å (6 O), In at 2.56 Å (6 O)", "moved_from_there_Å": 0.35, "in_the_perfect_film_in_r²SCAN": {"C_Q_MHz": -2.39, "η": 0.96}, "C_Q_MHz": {"r²SCAN": 4.38, "LAK": 3.99, "HSE06": 4.68}, "η": {"r²SCAN": 0.41, "LAK": 0.38, "HSE06": 0.43}}, {"nucleus": "¹¹⁵In of atom 52", "is": "the nearest metal to an H on metal", "neighbours": "O at 2.07, 2.11, 2.14 and 2.34 Å; H at 1.73 Å; nearest metal In at 3.45 Å", "from_the_defect_Å": 1.73, "in_the_perfect_film": "O at 2.04, 2.05, 2.10 and 2.14 Å; nearest metal In at 3.38 Å", "moved_from_there_Å": 0.09, "in_the_perfect_film_in_r²SCAN": {"C_Q_MHz": 345, "η": 0.34}, "C_Q_MHz": {"r²SCAN": -241, "LAK": -243, "HSE06": -251}, "η": {"r²SCAN": 0.34, "LAK": 0.34, "HSE06": 0.35}}], "other_atoms_within_4_Å": {"columns": "the atom (and its neighbours), its distance from the defect in Å, C_Q in MHz in the perfect film in r²SCAN, the same here in r²SCAN, LAK and HSE06, and η here in r²SCAN", "rows": ["In 0 (5 O and 1 H, was 5 O) 2.01 152 131 130 140 0.53", "O 130 (In4) 2.28 -1.97 -2.05 -1.99 -2.10 0.09", "O 152 (In3Ga) 2.46 1.80 -2.11 -1.92 -2.25 0.34", "O 81 (In3) 2.62 4.33 4.97 4.61 5.25 0.31", "O 122 (In3) 2.69 5.80 4.86 4.47 5.17 0.38", "O 168 (In4) 2.70 2.18 -3.11 -2.99 -3.28 0.57", "In 46 (5 O, was 6 O) 3.01 -174 -213 -212 -223 0.85", "O 132 (In2Ga) 3.05 4.95 4.77 4.42 5.05 0.49", "In 53 (7 O) 3.30 -186 -174 -172 -185 0.58", "In 50 (5 O, was 6 O) 3.38 242 270 267 282 0.23", "In 43 (6 O) 3.46 227 226 224 238 0.37", "In 36 (5 O) 3.54 -111 -92 -89 -98 0.68", "O 135 (In2Ga) 3.62 5.29 5.30 4.96 5.52 0.45", "In 25 (5 O) 3.76 228 202 201 212 0.60", "O 107 (In3Ga) 3.91 -2.55 -2.44 -2.32 -2.51 0.79", "O 83 (In4) 3.93 -3.04 -3.07 -2.91 -3.24 0.41", "O 137 (In4) 3.94 2.41 2.41 2.20 2.61 0.18"]}, "run_times": ["r²SCAN ground state, with core levels and field gradients, in VASP, 2 runs (180 to 181 atoms): 662 to 853 s each on 16 vCPUs (AMD EPYC).", "LAK ground state, with core levels and field gradients, in VASP (181 atoms): 1,164 s on 16 vCPUs (AMD EPYC).", "HSE06 ground state, with core levels and field gradients, in VASP (181 atoms): 2,160 s on 16 vCPUs (AMD EPYC)."]}